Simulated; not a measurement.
{"formula": "SrAg2F4", "space_group": "Cmmm", "property": "Bader charges", "method": {"name": "r²SCAN, with Bader's analysis of the density", "program": "our DFT code", "known_error": "In our tests on over 100 crystals, our DFT code's and VASP's mean charges of an element differed by 0.01 e in the median, and by about 0.3 e at most, in perchlorates, where our DFT code's match a calculation with all the electrons."}, "notes": ["A Bader charge is not an oxidation state: in a salt it's usually smaller, and in an alloy it also counts how the atoms share the space.", "Our own script averages the atoms' charges, and gives any maximum of the density on a bond between two like atoms of a non-metal or metalloid to those atoms.", "The remaining notes are on the crystal's structure and ground state.", "r²SCAN puts Cu's and Ag's filled d levels too high, so such a compound's gap is typically 1 to 2 eV too narrow, and can close."], "structure": {"cell": {"a": 5.789, "b": 8.85, "c": 4.103}, "sites": [["Ag", "4i", 0, 0.2001, 0], ["Sr", "2c", 0.5, 0, 0.5], ["F", "4f", 0.25, 0.25, 0.5], ["F", "4g", 0.2706, 0, 0]], "relaxed_in": "r²SCAN", "starting_structure": "a calculated one from the Alexandria database"}, "values": {"mean_charges_e": {"Ag": 0.75, "Sr": 1.71, "F": -0.8}, "mean_basin_volumes_Å3": {"Ag": 17.9, "Sr": 16.0, "F": 13.2}}, "ground_state": {"method": "r²SCAN", "program": "our DFT code", "energy_above_hull_meV_per_atom": 80, "magnetic_order": "none"}, "run_times": {"this_property": ["Our DFT code, r²SCAN single point with Bader charges (7 atoms, 360 k-points): 9 s on 4 vCPUs (AMD EPYC)."]}}